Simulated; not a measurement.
{"formula": "Ba3Rh2Zn", "space_group": "P2_1/c", "property": "orbital make-up of the electronic states", "method": {"name": "r²SCAN, with Löwdin's projections of the states", "program": "our DFT code", "known_error": "In our tests on 61 crystals, our DFT code and VASP agreed within 0.05 eV on a centre and 1 point on a share nine times in ten, but another choice of orbitals often changes a share by 10 to 60% of itself, and typically moves a centre by 0.1 eV, or by 0.3 for an early metal's d and 0.7 for a metal's p."}, "notes": ["Our DFT code projects the states on free atoms' orbitals, made orthogonal by Löwdin's method, and our own script averages over energy, so counts and shares are approximate.", "A shell's centre is the mean energy of the middle 80% of its filled states, over all its element's atoms, and its marks are the means around their 10% and 90% points. Its count includes its share of the bonds, so a formally empty shell has one too.", "In our tests against measurement (in arXiv:1505.05245 and arXiv:2007.11150), r²SCAN put the d states of Zn and Cd 1.6 to 3.2 eV too high.", "Energies are from the Fermi level, and states are counted down to −12 eV, or −17 for Ba 5p and Zn 3d. A shell may have gaps between its marks, so its centre is a mean and needn't be a level. Weight in a distant band can pull a mark far out, and the centre too.", "Densities of states are of both spins, and are converged to about 5%, except beside narrow peaks and in dips. Those at the Fermi level are averaged over about 0.1 eV, so beside a steep edge they take in its tail.", "The rest of the states lies in shells that aren't named, such as most elements' outer s, or in no orbital, as between the atoms. Most metals' empty p shells aren't projected on, so their neighbours' counts and shares take in part of that weight.", "The empty d shell of Ba is projected on for the shares, and not for the counts.", "The d shell of Ba is wide enough to take in part of the neighbours' states, so its weight at the Fermi level can be too high.", "These states are calculated without spin–orbit coupling, which would split Ba 5p."], "structure": {"cell": {"a": 6.542, "b": 12.246, "c": 9.934, "beta": 109.23}, "sites": [["Ba", "4e", 0.1849, 0.2322, 0.3401], ["Ba", "4e", 0.2176, 0.5886, 0.9733], ["Ba", "4e", 0.2962, 0.5401, 0.5943], ["Rh", "4e", 0.2037, 0.519, 0.2671], ["Rh", "4e", 0.3721, 0.1433, 0.6566], ["Zn", "4e", 0.3929, 0.6958, 0.3197]], "relaxed_in": "r²SCAN", "starting_structure": "a calculated one from the Alexandria database"}, "values": {"filled_shells": {"Ba 5p": {"electrons_per_atom": 6.0, "centre_eV": -13.91, "lower_mark_eV": -14.3, "upper_mark_eV": -13.6}, "Rh 4d": {"electrons_per_atom": 8.9, "centre_eV": -1.81, "lower_mark_eV": -2.7, "upper_mark_eV": -0.9}, "Zn 3d": {"electrons_per_atom": 10.0, "centre_eV": -7.14, "lower_mark_eV": -7.2, "upper_mark_eV": -7.1}}, "states_at_the_fermi_level_per_eV_per_atom": 0.33, "mean_states_per_eV_per_atom_in_ranges_from_the_fermi_level": {"−1.5 to 0 eV": 1.0, "−0.3 to 0 eV": 0.45, "0 to 0.3 eV": 0.45, "0 to 1.5 eV": 0.79}, "shares_at_the_fermi_level_percent": {"Ba 5d": 46, "Rh 4d": 24, "the rest": 30}, "states_at_the_fermi_level_per_eV_per_atom_of_its_element": {"Ba 5d": 0.31, "Rh 4d": 0.24, "Zn 3d": 0.009}}, "ground_state": {"method": "r²SCAN", "program": "our DFT code", "energy_above_hull_meV_per_atom": 14, "magnetic_order": "none"}, "notes_on_the_results": {"notes": ["Within 1.5 eV of the Fermi level the density of states, per eV and atom and averaged over about 0.1 eV, is highest (1.98) at the lower end of that range. Within 1.5 eV of the Fermi level it is lowest (0.33) at +0.05 eV."]}, "run_times": {"this_property": ["Our DFT code, r²SCAN single point with density of states, 2 runs (24 atoms, 72 k-points, 462-point k-mesh for the density of states): 3.2 to 4.9 min each on 16 vCPUs.", "Of these, the runs added for the analysis of the shells (methods run: r²SCAN) used 79 vCPU-minutes.", "Of these, the runs added for the analysis of the Fermi level (methods run: r²SCAN) used 51 vCPU-minutes.", "A calculation may also rest on runs that weren't added for it."]}}